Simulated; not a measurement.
{"formula": "PdTe2", "space_group": "Cmc2_1", "property": "Bader charges", "method": {"name": "r²SCAN+rVV10, with Bader's analysis of the density", "program": "our DFT code", "known_error": "In our tests on over 100 crystals, our DFT code's and VASP's mean charges of an element differed by 0.01 e in the median, and by about 0.3 e at most, in perchlorates, where our DFT code's match a calculation with all the electrons."}, "notes": ["A Bader charge is not an oxidation state: in a salt it's usually smaller, and in an alloy it also counts how the atoms share the space.", "Our own script averages the atoms' charges, and gives any maximum of the density on a bond between two like atoms of a non-metal or metalloid to those atoms.", "Electrons between the atoms, as in an electride, count as an atom's unless the density has a maximum there.", "The values leave out spin–orbit coupling."], "caution": "The crystal's structure or ground state is in some doubt; see the notes after the results.", "values": {"mean_charges_e": {"Pd": -0.16, "Te": 0.08}, "mean_basin_volumes_Å3": {"Pd": 17.9, "Te": 29.5}}, "structure": {"cell": {"a": 4.011, "b": 6.955, "c": 11.019}, "sites": [["Pd", "4a", 0, 0.1643, 0], ["Te", "4a", 0, 0.1691, 0.3747], ["Te", "4a", 0, 0.5024, 0.6256]], "relaxed_in": "r²SCAN+rVV10", "starting_structure": "a calculated one from the Open Quantum Materials Database"}, "ground_state": {"method": "r²SCAN+rVV10", "program": "our DFT code", "energy_above_hull_meV_per_atom": 33, "magnetic_order": "none"}, "notes_on_the_results": {"notes": ["The remaining notes are on the crystal's structure and ground state.", "The crystal's relaxation moved far from the starting structure.", "The crystal's structure is within 0.1 Å of space group P6_3mc.", "The crystal lies 33 meV per atom above another structure of this formula, a measured one (COD 2004955) in space group P-3m1."]}, "run_times": {"this_property": ["Our DFT code, r²SCAN+rVV10 single point with Bader charges (6 atoms, 576 k-points): 40 s on 4 vCPUs (AMD EPYC)."]}}